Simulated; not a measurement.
{"material": "amorphous Si₀.₉Al₀.₁O₁.₉₅ on 4H-SiC", "family": "amorphous insulators on GaN and silicon carbide", "design": {"channel": "4H-SiC", "host": "Si", "guest": "Al", "share": 0.1, "nitrogen": 0}, "what": "one periodic stack of amorphous Si₀.₉Al₀.₁O₁.₉₅ and 4H-SiC(0001), with two interfaces", "formula": "Al4C120H24O84Si153", "method": "Quenched from the melt with the learned potential PET-MAD, and partly relaxed in r²SCAN with the channel's inner planes held. The barriers use this stack's line-up, HSE06 edges for the channel, and dielectric-dependent PBE0 edges for the vibrating glass. The channel is two mirrored halves, whose backs are capped with hydrogen and face each other across a gap.", "check_against_measurements": {"summary": "Barriers for holes were compared with 18 photoemission values from three groups, mostly of simple oxides on GaN. A change of insulator within one group's values was 0.63 eV off, against 1.03 eV for predicting no change, but among the metal oxides alone it was hardly better than predicting no change. Barriers for electrons failed the same check (1.6 eV off, no better than no change), and oxynitrides, the interface's own dipole and the other properties are unchecked.", "properties": {"barrier for holes": {"bar": "missed, with an error in a change of 0.63 eV, where 0.5 was allowed and predicting no change gives 1.03", "least_change_taken_as_resolved": "0.65 eV"}}, "failed": {"barrier for electrons": "an error in a change of 1.63 eV, against a bar of 0.50 and 1.60 for predicting no change"}}, "known_limit": "Against 12 measured cases on GaN and SiC, ten of this method's conduction edges were within about 0.8 eV, as often high as low. MgO's was about 3 eV too low, and that of an oxide of Al and Ti 1.5 eV too high. So a change in the barrier for electrons between insulators was no better than predicting none.", "caveats": ["By our own rule, a cell is partly crystallised if its cations' strongest Bragg peak is over half a perfect crystal's. Glassy ones have 0.15 to 0.4 of it, and some lie between.", "The hybrid's gaps of these glasses can miss those of real films by about 2 eV either way. Silica's is 9.9 eV against a measured 8.9 (Afanas'ev and Stesmans, 2000), and MgO's barriers on GaN are 2.3 eV for holes and 0.1 for electrons, against a measured 1.2 and 2.8 (Supardan and colleagues, 2019)."], "against_photoemission": "This very pair wasn't compared. In the check's SiO₂ on 4H-SiC, the insulator's conduction edge over the channel's valence edge is 0.13 eV above one group's measured value, and the barrier for holes is 0.88 eV above one group's measured value. This design may miss by another amount.", "quench_ps": 13.8, "partly_crystallised": false, "strongest_bragg_peak_of_the_cations": 0.218, "barriers_ev": {"electrons": 3.294, "holes": 2.884}, "r2scan_gap_at_one_k_point_ev": 2.731, "largest_force_left_ev_angstrom": 0.033, "structure_from_learned_potential": {"lattice_angstrom": [[9.228, 5.328, 0.0], [-9.228, 5.328, 0.0], [0.0, 0.0, 46.28]], "sites_fractional": [["Si", 0.9986, 0.5109, 0.5941], ["Si", 0.164, 0.8349, 0.5916], ["Si", 0.0011, 0.0064, 0.5915], ["Si", 0.1674, 0.3369, 0.59], ["Si", 0.3316, 0.6652, 0.5925], ["Si", 0.3305, 0.1708, 0.59], ["Si", 0.506, 0.5086, 0.5933], ["Si", 0.6643, 0.8409, 0.5916], ["Si", 0.4921, 0.0051, 0.5976], ["Si", 0.666, 0.3374, 0.5909], ["Si", 0.8308, 0.6723, 0.5912], ["Si", 0.8306, 0.1712, 0.592], ["C", 0.1664, 0.6688, 0.5787], ["C", 0.3318, 0.0027, 0.5796], ["C", 0.1646, 0.1696, 0.5763], ["C", 0.3369, 0.5031, 0.5785], ["C", 0.495, 0.8393, 0.5806], ["C", 0.4996, 0.3389, 0.5786], ["C", 0.6659, 0.6738, 0.5781], ["C", 0.8335, 0.0052, 0.5787], ["C", 0.6603, 0.1658, 0.5797], ["C", 0.833, 0.5053, 0.5784], ["C", 0.9987, 0.8375, 0.5786], ["C", 0.999, 0.3413, 0.58], ["Si", 0.1664, 0.6665, 0.5379], ["Si", 0.334, 0.0001, 0.5382], ["Si", 0.1661, 0.1668, 0.5367], ["Si", 0.3346, 0.5007, 0.5377], ["Si", 0.4987, 0.8352, 0.5387], ["Si", 0.4999, 0.3348, 0.5377], ["Si", 0.6662, 0.6677, 0.5376], ["Si", 0.8335, 0.0008, 0.5377], ["Si", 0.6643, 0.1651, 0.5384], ["Si", 0.8338, 0.5009, 0.5377], ["Si", 0.9998, 0.8341, 0.5377], ["Si", 0.9995, 0.3352, 0.5382], ["C", 0.1667, 0.5, 0.5243], ["C", 0.3333, 0.8333, 0.5243], ["C", 0.1667, 1.0, 0.5243], ["C", 0.3333, 0.3333, 0.5243], ["C", 0.5, 0.6667, 0.5243], ["C", 0.5, 0.1667, 0.5243], ["C", 0.6667, 0.5, 0.5243], ["C", 0.8333, 0.8333, 0.5243], ["C", 0.6667, 1.0, 0.5243], ["C", 0.8333, 0.3333, 0.5243], ["C", 0.0, 0.6667, 0.5243], ["C", 0.0, 0.1667, 0.5243], ["Si", 0.1667, 0.5, 0.4833], ["Si", 0.3333, 0.8333, 0.4833], ["Si", 0.1667, 1.0, 0.4833], ["Si", 0.3333, 0.3333, 0.4833], ["Si", 0.5, 0.6667, 0.4833], ["Si", 0.5, 0.1667, 0.4833], ["Si", 0.6667, 0.5, 0.4833], ["Si", 0.8333, 0.8333, 0.4833], ["Si", 0.6667, 1.0, 0.4833], ["Si", 0.8333, 0.3333, 0.4833], ["Si", 0.0, 0.6667, 0.4833], ["Si", 0.0, 0.1667, 0.4833], ["C", 0.1667, 0.6667, 0.4697], ["C", 0.3333, 0.0, 0.4697], ["C", 0.1667, 0.1667, 0.4697], ["C", 0.3333, 0.5, 0.4697], ["C", 0.5, 0.8333, 0.4697], ["C", 0.5, 0.3333, 0.4697], ["C", 0.6667, 0.6667, 0.4697], ["C", 0.8333, 0.0, 0.4697], ["C", 0.6667, 0.1667, 0.4697], ["C", 0.8333, 0.5, 0.4697], ["C", 0.0, 0.8333, 0.4697], ["C", 0.0, 0.3333, 0.4697], ["Si", 0.1667, 0.6667, 0.4289], ["Si", 0.3333, 0.0, 0.4289], ["Si", 0.1667, 0.1667, 0.4289], ["Si", 0.3333, 0.5, 0.4289], ["Si", 0.5, 0.8333, 0.4289], ["Si", 0.5, 0.3333, 0.4289], ["Si", 0.6667, 0.6667, 0.4289], ["Si", 0.8333, 0.0, 0.4289], ["Si", 0.6667, 0.1667, 0.4289], ["Si", 0.8333, 0.5, 0.4289], ["Si", 0.0, 0.8333, 0.4289], ["Si", 0.0, 0.3333, 0.4289], ["C", 1.0, 0.5, 0.4154], ["C", 0.1667, 0.8333, 0.4154], ["C", 0.0, 0.0, 0.4154], ["C", 0.1667, 0.3333, 0.4154], ["C", 0.3333, 0.6667, 0.4154], ["C", 0.3333, 0.1667, 0.4154], ["C", 0.5, 0.5, 0.4154], ["C", 0.6667, 0.8333, 0.4154], ["C", 0.5, 1.0, 0.4154], ["C", 0.6667, 0.3333, 0.4154], ["C", 0.8333, 0.6667, 0.4154], ["C", 0.8333, 0.1667, 0.4154], ["Si", 1.0, 0.5, 0.3745], ["Si", 0.1667, 0.8333, 0.3745], ["Si", 0.0, 0.0, 0.3745], ["Si", 0.1667, 0.3333, 0.3745], ["Si", 0.3333, 0.6667, 0.3745], ["Si", 0.3333, 0.1667, 0.3745], ["Si", 0.5, 0.5, 0.3745], ["Si", 0.6667, 0.8333, 0.3745], ["Si", 0.5, 1.0, 0.3745], ["Si", 0.6667, 0.3333, 0.3745], ["Si", 0.8333, 0.6667, 0.3745], ["Si", 0.8333, 0.1667, 0.3745], ["C", 0.1667, 0.6667, 0.3609], ["C", 0.3333, 0.0, 0.3609], ["C", 0.1667, 0.1667, 0.3609], ["C", 0.3333, 0.5, 0.3609], ["C", 0.5, 0.8333, 0.3609], ["C", 0.5, 0.3333, 0.3609], ["C", 0.6667, 0.6667, 0.3609], ["C", 0.8333, 0.0, 0.3609], ["C", 0.6667, 0.1667, 0.3609], ["C", 0.8333, 0.5, 0.3609], ["C", 0.0, 0.8333, 0.3609], ["C", 0.0, 0.3333, 0.3609], ["H", 0.1667, 0.6667, 0.3378], ["H", 0.3333, 0.0, 0.3378], ["H", 0.1667, 0.1667, 0.3378], ["H", 0.3333, 0.5, 0.3378], ["H", 0.5, 0.8333, 0.3378], ["H", 0.5, 0.3333, 0.3378], ["H", 0.6667, 0.6667, 0.3378], ["H", 0.8333, 0.0, 0.3378], ["H", 0.6667, 0.1667, 0.3378], ["H", 0.8333, 0.5, 0.3378], ["H", 0.0, 0.8333, 0.3378], ["H", 0.0, 0.3333, 0.3378], ["Si", 0.0025, 0.5051, 0.9991], ["Si", 0.1677, 0.8309, 0.0011], ["Si", 0.9915, 0.9964, 0.0005], ["Si", 0.1737, 0.3322, 0.0006], ["Si", 0.3376, 0.663, 0.9991], ["Si", 0.3171, 0.1537, 0.0007], ["Si", 0.5075, 0.5006, 0.0017], ["Si", 0.6664, 0.835, 0.0011], ["Si", 0.4988, 0.0079, 0.0006], ["Si", 0.6649, 0.3304, 1.0], ["Si", 0.8334, 0.6715, 0.0001], ["Si", 0.8342, 0.1708, 0.9986], ["C", 0.1705, 0.6659, 0.0131], ["C", 0.3301, 0.9981, 0.0147], ["C", 0.1591, 0.1608, 0.0145], ["C", 0.3383, 0.5004, 0.014], ["C", 0.4983, 0.8364, 0.0119], ["C", 0.4926, 0.3242, 0.0126], ["C", 0.6682, 0.6693, 0.0152], ["C", 0.8309, 0.0034, 0.014], ["C", 0.6686, 0.1681, 0.014], ["C", 0.8318, 0.501, 0.0122], ["C", 0.0015, 0.8338, 0.0138], ["C", 0.0038, 0.3366, 0.0117], ["Si", 0.1675, 0.6663, 0.0543], ["Si", 0.3327, 1.0, 0.0551], ["Si", 0.1652, 0.1653, 0.0549], ["Si", 0.3343, 0.5005, 0.0546], ["Si", 0.4995, 0.8339, 0.054], ["Si", 0.4982, 0.331, 0.0543], ["Si", 0.6672, 0.6674, 0.0551], ["Si", 0.8331, 0.0011, 0.0545], ["Si", 0.6674, 0.1668, 0.0545], ["Si", 0.8331, 0.5003, 0.0539], ["Si", 0.0002, 0.8335, 0.0545], ["Si", 0.0005, 0.3339, 0.0537], ["C", 0.1667, 0.5, 0.0679], ["C", 0.3333, 0.8333, 0.0679], ["C", 0.1667, 1.0, 0.0679], ["C", 0.3333, 0.3333, 0.0679], ["C", 0.5, 0.6667, 0.0679], ["C", 0.5, 0.1667, 0.0679], ["C", 0.6667, 0.5, 0.0679], ["C", 0.8333, 0.8333, 0.0679], ["C", 0.6667, 1.0, 0.0679], ["C", 0.8333, 0.3333, 0.0679], ["C", 0.0, 0.6667, 0.0679], ["C", 0.0, 0.1667, 0.0679], ["Si", 0.1667, 0.5, 0.1088], ["Si", 0.3333, 0.8333, 0.1088], ["Si", 0.1667, 1.0, 0.1088], ["Si", 0.3333, 0.3333, 0.1088], ["Si", 0.5, 0.6667, 0.1088], ["Si", 0.5, 0.1667, 0.1088], ["Si", 0.6667, 0.5, 0.1088], ["Si", 0.8333, 0.8333, 0.1088], ["Si", 0.6667, 1.0, 0.1088], ["Si", 0.8333, 0.3333, 0.1088], ["Si", 0.0, 0.6667, 0.1088], ["Si", 0.0, 0.1667, 0.1088], ["C", 0.1667, 0.6667, 0.1224], ["C", 0.3333, 0.0, 0.1224], ["C", 0.1667, 0.1667, 0.1224], ["C", 0.3333, 0.5, 0.1224], ["C", 0.5, 0.8333, 0.1224], ["C", 0.5, 0.3333, 0.1224], ["C", 0.6667, 0.6667, 0.1224], ["C", 0.8333, 0.0, 0.1224], ["C", 0.6667, 0.1667, 0.1224], ["C", 0.8333, 0.5, 0.1224], ["C", 0.0, 0.8333, 0.1224], ["C", 0.0, 0.3333, 0.1224], ["Si", 0.1667, 0.6667, 0.1632], ["Si", 0.3333, 0.0, 0.1632], ["Si", 0.1667, 0.1667, 0.1632], ["Si", 0.3333, 0.5, 0.1632], ["Si", 0.5, 0.8333, 0.1632], ["Si", 0.5, 0.3333, 0.1632], ["Si", 0.6667, 0.6667, 0.1632], ["Si", 0.8333, 0.0, 0.1632], ["Si", 0.6667, 0.1667, 0.1632], ["Si", 0.8333, 0.5, 0.1632], ["Si", 0.0, 0.8333, 0.1632], ["Si", 0.0, 0.3333, 0.1632], ["C", 1.0, 0.5, 0.1767], ["C", 0.1667, 0.8333, 0.1767], ["C", 0.0, 0.0, 0.1767], ["C", 0.1667, 0.3333, 0.1767], ["C", 0.3333, 0.6667, 0.1767], ["C", 0.3333, 0.1667, 0.1767], ["C", 0.5, 0.5, 0.1767], ["C", 0.6667, 0.8333, 0.1767], ["C", 0.5, 1.0, 0.1767], ["C", 0.6667, 0.3333, 0.1767], ["C", 0.8333, 0.6667, 0.1767], ["C", 0.8333, 0.1667, 0.1767], ["Si", 1.0, 0.5, 0.2176], ["Si", 0.1667, 0.8333, 0.2176], ["Si", 0.0, 0.0, 0.2176], ["Si", 0.1667, 0.3333, 0.2176], ["Si", 0.3333, 0.6667, 0.2176], ["Si", 0.3333, 0.1667, 0.2176], ["Si", 0.5, 0.5, 0.2176], ["Si", 0.6667, 0.8333, 0.2176], ["Si", 0.5, 1.0, 0.2176], ["Si", 0.6667, 0.3333, 0.2176], ["Si", 0.8333, 0.6667, 0.2176], ["Si", 0.8333, 0.1667, 0.2176], ["C", 0.1667, 0.6667, 0.2312], ["C", 0.3333, 0.0, 0.2312], ["C", 0.1667, 0.1667, 0.2312], ["C", 0.3333, 0.5, 0.2312], ["C", 0.5, 0.8333, 0.2312], ["C", 0.5, 0.3333, 0.2312], ["C", 0.6667, 0.6667, 0.2312], ["C", 0.8333, 0.0, 0.2312], ["C", 0.6667, 0.1667, 0.2312], ["C", 0.8333, 0.5, 0.2312], ["C", 0.0, 0.8333, 0.2312], ["C", 0.0, 0.3333, 0.2312], ["H", 0.1667, 0.6667, 0.2544], ["H", 0.3333, 0.0, 0.2544], ["H", 0.1667, 0.1667, 0.2544], ["H", 0.3333, 0.5, 0.2544], ["H", 0.5, 0.8333, 0.2544], ["H", 0.5, 0.3333, 0.2544], ["H", 0.6667, 0.6667, 0.2544], ["H", 0.8333, 0.0, 0.2544], ["H", 0.6667, 0.1667, 0.2544], ["H", 0.8333, 0.5, 0.2544], ["H", 0.0, 0.8333, 0.2544], ["H", 0.0, 0.3333, 0.2544], ["Si", 0.1969, 0.8566, 0.7617], ["Si", 0.4611, 0.7984, 0.7665], ["Si", 0.0203, 0.1637, 0.8905], ["O", 0.2656, 0.1105, 0.9634], ["O", 0.7859, 0.8148, 0.9173], ["Si", 0.1751, 0.1761, 0.6379], ["O", 0.2635, 0.2528, 0.7915], ["O", 0.6472, 0.1551, 0.9212], ["Si", 0.0813, 0.0978, 0.7262], ["O", 0.2612, 0.4266, 0.8316], ["O", 0.7676, 0.1423, 0.7238], ["O", 0.7407, 0.6316, 0.7644], ["O", 0.6593, 0.3902, 0.8415], ["O", 0.4816, 0.3542, 0.7603], ["O", 0.0257, 0.0322, 0.6271], ["O", 0.0132, 0.5351, 0.9645], ["O", 0.5099, 0.0281, 0.696], ["O", 0.6611, 0.8519, 0.6262], ["O", 0.1633, 0.2058, 0.909], ["O", 0.166, 0.8427, 0.7267], ["O", 0.38, 0.2603, 0.8415], ["Si", 0.5501, 0.4583, 0.935], ["O", 0.9632, 0.0625, 0.7506], ["O", 0.297, 0.7821, 0.768], ["O", 0.8211, 0.1706, 0.6265], ["O", 0.3588, 0.0171, 0.9198], ["O", 0.3119, 0.1679, 0.6251], ["O", 0.4823, 0.7694, 0.6719], ["O", 0.2054, 0.986, 0.8716], ["O", 0.2818, 0.0284, 0.7722], ["O", 0.866, 0.4857, 0.784], ["Si", 0.6499, 0.8496, 0.6611], ["Si", 0.0812, 0.6901, 0.65], ["O", 0.0073, 0.7385, 0.6754], ["Si", 0.8251, 0.1827, 0.6612], ["O", 0.2493, 0.1713, 0.7339], ["Si", 0.1179, 0.8771, 0.696], ["Si", 0.1408, 0.3242, 0.6831], ["O", 0.0409, 0.2829, 0.8668], ["Si", 0.3264, 0.5641, 0.9332], ["O", 0.0803, 0.2533, 0.7152], ["Si", 0.9103, 0.3654, 0.7911], ["O", 0.937, 0.7453, 0.8793], ["O", 0.1757, 0.3196, 0.6248], ["O", 0.7663, 0.2043, 0.7952], ["Al", 0.7607, 0.6802, 0.8918], ["O", 0.8159, 0.6515, 0.817], ["Al", 0.2674, 0.2614, 0.9387], ["O", 0.494, 0.133, 0.8693], ["O", 0.8843, 0.1353, 0.9109], ["O", 0.6841, 0.529, 0.9151], ["Al", 0.554, 0.5415, 0.7701], ["O", 0.1547, 0.8215, 0.6265], ["O", 0.4713, 0.6522, 0.7691], ["Si", 0.8167, 0.2142, 0.9289], ["Al", 0.9266, 0.2025, 0.7423], ["Si", 0.3529, 0.9987, 0.883], ["O", 0.2594, 0.9691, 0.6753], ["Si", 0.3243, 0.641, 0.6622], ["O", 0.7487, 0.2711, 0.6723], ["Si", 0.5961, 0.0954, 0.7883], ["O", 0.0051, 0.4081, 0.8208], ["O", 0.5493, 0.5087, 0.9678], ["O", 0.9965, 0.3501, 0.7644], ["O", 0.5376, 0.8755, 0.7358], ["O", 0.3537, 0.6479, 0.9639], ["Si", 0.0406, 0.515, 0.9309], ["Si", 0.6502, 0.3333, 0.6599], ["Si", 0.1171, 0.4186, 0.8449], ["O", 0.4861, 0.221, 0.6683], ["O", 0.6592, 0.3166, 0.9647], ["Si", 0.2508, 0.6851, 0.8881], ["O", 0.4745, 0.0098, 0.6344], ["O", 0.1925, 0.2126, 0.6716], ["O", 0.2091, 0.3243, 0.9673], ["O", 0.3766, 0.6763, 0.9068], ["O", 0.5384, 0.5309, 0.6288], ["Si", 0.688, 0.6099, 0.6493], ["O", 0.75, 0.0145, 0.6722], ["O", 0.5212, 0.4941, 0.8109], ["O", 0.6922, 0.4928, 0.6707], ["O", 0.6691, 0.344, 0.6254], ["O", 0.5518, 0.9253, 0.7914], ["O", 0.1826, 0.8371, 0.9656], ["O", 0.8366, 0.7008, 0.9653], ["O", 0.1756, 0.5674, 0.8633], ["Si", 0.0452, 0.9106, 0.886], ["O", 0.9636, 0.9797, 0.9652], ["Si", 0.3315, 0.2016, 0.7647], ["O", 0.9921, 0.2928, 0.6686], ["Si", 0.8692, 0.6395, 0.784], ["O", 0.0369, 0.9689, 0.703], ["O", 0.3977, 0.4602, 0.926], ["Si", 0.6683, 0.5462, 0.834], ["O", 0.9997, 0.5415, 0.6297], ["O", 0.9774, 0.0098, 0.8759], ["O", 0.8235, 0.6743, 0.6265], ["O", 0.5119, 0.141, 0.8121], ["O", 0.0838, 0.9221, 0.9214], ["Si", 0.5158, 0.2306, 0.8406], ["Si", 0.545, 0.1783, 0.9433], ["O", 0.1221, 0.6627, 0.9116], ["Si", 0.3489, 0.3554, 0.8185], ["O", 0.8334, 0.1848, 0.9633], ["Si", 0.5947, 0.0428, 0.7265], ["O", 0.8907, 0.3835, 0.9195], ["O", 0.2015, 0.6805, 0.6698], ["O", 0.6809, 0.8343, 0.9661], ["O", 0.7043, 0.7381, 0.6702], ["O", 0.3401, 0.8464, 0.8756], ["O", 0.2721, 0.4884, 0.6793], ["O", 0.1546, 0.4564, 0.9289], ["O", 0.5564, 0.114, 0.7547], ["O", 0.4637, 0.2772, 0.9326], ["Si", 0.4298, 0.049, 0.6681], ["O", 0.647, 0.6208, 0.8618], ["Si", 0.8207, 0.8346, 0.9506], ["Si", 0.2167, 0.9604, 0.9421], ["O", 0.0364, 0.7682, 0.7772], ["O", 0.3257, 0.6376, 0.6271], ["O", 0.4858, 0.0416, 0.9663]]}, "structure_after_r2scan": {"lattice_angstrom": [[9.228, 5.328, 0.0], [-9.228, 5.328, 0.0], [0.0, 0.0, 46.28]], "sites_fractional": [["Si", 0.0, 0.5075, 0.5936], ["Si", 0.1657, 0.8318, 0.5916], ["Si", 0.0026, 0.0035, 0.5914], ["Si", 0.1692, 0.3341, 0.5902], ["Si", 0.333, 0.6619, 0.5924], ["Si", 0.3324, 0.1676, 0.5899], ["Si", 0.5075, 0.5052, 0.5932], ["Si", 0.666, 0.8373, 0.5916], ["Si", 0.4943, 0.0015, 0.5971], ["Si", 0.6676, 0.334, 0.5909], ["Si", 0.832, 0.669, 0.5911], ["Si", 0.832, 0.168, 0.592], ["C", 0.1683, 0.6664, 0.5786], ["C", 0.3331, 0.9998, 0.5794], ["C", 0.1663, 0.1673, 0.5762], ["C", 0.3379, 0.5003, 0.5785], ["C", 0.4968, 0.836, 0.5806], ["C", 0.5012, 0.3358, 0.5787], ["C", 0.6673, 0.6712, 0.578], ["C", 0.8346, 0.0024, 0.5787], ["C", 0.6626, 0.1637, 0.5795], ["C", 0.8337, 0.5023, 0.5783], ["C", 0.0002, 0.8348, 0.5787], ["C", 0.0004, 0.3381, 0.58], ["Si", 0.1668, 0.6661, 0.5379], ["Si", 0.3341, 0.9995, 0.5382], ["Si", 0.1664, 0.1664, 0.5367], ["Si", 0.3349, 0.5001, 0.5378], ["Si", 0.4989, 0.8345, 0.5387], ["Si", 0.5001, 0.3343, 0.5378], ["Si", 0.6664, 0.6672, 0.5376], ["Si", 0.8338, 0.0003, 0.5378], ["Si", 0.6647, 0.1647, 0.5384], ["Si", 0.8338, 0.5004, 0.5378], ["Si", 0.9999, 0.8337, 0.5378], ["Si", 0.9999, 0.3348, 0.5383], ["C", 0.1667, 0.5, 0.5243], ["C", 0.3333, 0.8333, 0.5243], ["C", 0.1667, 1.0, 0.5243], ["C", 0.3333, 0.3333, 0.5243], ["C", 0.5, 0.6667, 0.5243], ["C", 0.5, 0.1667, 0.5243], ["C", 0.6667, 0.5, 0.5243], ["C", 0.8333, 0.8333, 0.5243], ["C", 0.6667, 1.0, 0.5243], ["C", 0.8333, 0.3333, 0.5243], ["C", 0.0, 0.6667, 0.5243], ["C", 0.0, 0.1667, 0.5243], ["Si", 0.1667, 0.5, 0.4833], ["Si", 0.3333, 0.8333, 0.4833], ["Si", 0.1667, 1.0, 0.4833], ["Si", 0.3333, 0.3333, 0.4833], ["Si", 0.5, 0.6667, 0.4833], ["Si", 0.5, 0.1667, 0.4833], ["Si", 0.6667, 0.5, 0.4833], ["Si", 0.8333, 0.8333, 0.4833], ["Si", 0.6667, 1.0, 0.4833], ["Si", 0.8333, 0.3333, 0.4833], ["Si", 0.0, 0.6667, 0.4833], ["Si", 0.0, 0.1667, 0.4833], ["C", 0.1667, 0.6667, 0.4697], ["C", 0.3333, 0.0, 0.4697], ["C", 0.1667, 0.1667, 0.4697], ["C", 0.3333, 0.5, 0.4697], ["C", 0.5, 0.8333, 0.4697], ["C", 0.5, 0.3333, 0.4697], ["C", 0.6667, 0.6667, 0.4697], ["C", 0.8333, 0.0, 0.4697], ["C", 0.6667, 0.1667, 0.4697], ["C", 0.8333, 0.5, 0.4697], ["C", 0.0, 0.8333, 0.4697], ["C", 0.0, 0.3333, 0.4697], ["Si", 0.1667, 0.6667, 0.4289], ["Si", 0.3333, 0.0, 0.4289], ["Si", 0.1667, 0.1667, 0.4289], ["Si", 0.3333, 0.5, 0.4289], ["Si", 0.5, 0.8333, 0.4289], ["Si", 0.5, 0.3333, 0.4289], ["Si", 0.6667, 0.6667, 0.4289], ["Si", 0.8333, 0.0, 0.4289], ["Si", 0.6667, 0.1667, 0.4289], ["Si", 0.8333, 0.5, 0.4289], ["Si", 0.0, 0.8333, 0.4289], ["Si", 0.0, 0.3333, 0.4289], ["C", 1.0, 0.5, 0.4154], ["C", 0.1667, 0.8333, 0.4154], ["C", 0.0, 0.0, 0.4154], ["C", 0.1667, 0.3333, 0.4154], ["C", 0.3333, 0.6667, 0.4154], ["C", 0.3333, 0.1667, 0.4154], ["C", 0.5, 0.5, 0.4154], ["C", 0.6667, 0.8333, 0.4154], ["C", 0.5, 1.0, 0.4154], ["C", 0.6667, 0.3333, 0.4154], ["C", 0.8333, 0.6667, 0.4154], ["C", 0.8333, 0.1667, 0.4154], ["Si", 1.0, 0.5, 0.3745], ["Si", 0.1667, 0.8333, 0.3745], ["Si", 0.0, 0.0, 0.3745], ["Si", 0.1667, 0.3333, 0.3745], ["Si", 0.3333, 0.6667, 0.3745], ["Si", 0.3333, 0.1667, 0.3745], ["Si", 0.5, 0.5, 0.3745], ["Si", 0.6667, 0.8333, 0.3745], ["Si", 0.5, 1.0, 0.3745], ["Si", 0.6667, 0.3333, 0.3745], ["Si", 0.8333, 0.6667, 0.3745], ["Si", 0.8333, 0.1667, 0.3745], ["C", 0.1667, 0.6667, 0.3609], ["C", 0.3333, 0.0, 0.3609], ["C", 0.1667, 0.1667, 0.3609], ["C", 0.3333, 0.5, 0.3609], ["C", 0.5, 0.8333, 0.3609], ["C", 0.5, 0.3333, 0.3609], ["C", 0.6667, 0.6667, 0.3609], ["C", 0.8333, 0.0, 0.3609], ["C", 0.6667, 0.1667, 0.3609], ["C", 0.8333, 0.5, 0.3609], ["C", 0.0, 0.8333, 0.3609], ["C", 0.0, 0.3333, 0.3609], ["H", 0.1667, 0.6667, 0.3378], ["H", 0.3333, 0.0, 0.3378], ["H", 0.1667, 0.1667, 0.3378], ["H", 0.3333, 0.5, 0.3378], ["H", 0.5, 0.8333, 0.3378], ["H", 0.5, 0.3333, 0.3378], ["H", 0.6667, 0.6667, 0.3378], ["H", 0.8333, 0.0, 0.3378], ["H", 0.6667, 0.1667, 0.3378], ["H", 0.8333, 0.5, 0.3378], ["H", 0.0, 0.8333, 0.3378], ["H", 0.0, 0.3333, 0.3378], ["Si", 0.0023, 0.5029, 0.9988], ["Si", 0.1676, 0.8292, 0.0009], ["Si", 0.9915, 0.9944, 0.0001], ["Si", 0.1735, 0.3302, 0.0005], ["Si", 0.3367, 0.6607, 0.9989], ["Si", 0.3179, 0.1522, 0.0006], ["Si", 0.507, 0.4989, 0.0014], ["Si", 0.6662, 0.833, 0.0007], ["Si", 0.4984, 0.0057, 0.0005], ["Si", 0.6654, 0.3292, 0.9999], ["Si", 0.8333, 0.6694, 1.0], ["Si", 0.8341, 0.1685, 0.9985], ["C", 0.17, 0.6641, 0.013], ["C", 0.3299, 0.9963, 0.0147], ["C", 0.1592, 0.159, 0.0143], ["C", 0.3381, 0.4987, 0.014], ["C", 0.4981, 0.8344, 0.0117], ["C", 0.4932, 0.3233, 0.0126], ["C", 0.6677, 0.6674, 0.015], ["C", 0.8308, 0.0015, 0.0138], ["C", 0.6686, 0.1664, 0.0139], ["C", 0.8322, 0.4995, 0.0121], ["C", 0.0016, 0.8322, 0.0137], ["C", 0.0036, 0.3347, 0.0116], ["Si", 0.1675, 0.666, 0.0541], ["Si", 0.3325, 0.9996, 0.0549], ["Si", 0.1649, 0.1647, 0.0547], ["Si", 0.3343, 0.5002, 0.0545], ["Si", 0.4995, 0.8336, 0.0538], ["Si", 0.4979, 0.3306, 0.0542], ["Si", 0.6671, 0.6671, 0.0549], ["Si", 0.8329, 0.0008, 0.0543], ["Si", 0.6674, 0.1664, 0.0544], ["Si", 0.8331, 0.5, 0.0538], ["Si", 0.0003, 0.8333, 0.0544], ["Si", 0.0006, 0.3335, 0.0535], ["C", 0.1667, 0.5, 0.0679], ["C", 0.3333, 0.8333, 0.0679], ["C", 0.1667, 1.0, 0.0679], ["C", 0.3333, 0.3333, 0.0679], ["C", 0.5, 0.6667, 0.0679], ["C", 0.5, 0.1667, 0.0679], ["C", 0.6667, 0.5, 0.0679], ["C", 0.8333, 0.8333, 0.0679], ["C", 0.6667, 1.0, 0.0679], ["C", 0.8333, 0.3333, 0.0679], ["C", 0.0, 0.6667, 0.0679], ["C", 0.0, 0.1667, 0.0679], ["Si", 0.1667, 0.5, 0.1088], ["Si", 0.3333, 0.8333, 0.1088], ["Si", 0.1667, 1.0, 0.1088], ["Si", 0.3333, 0.3333, 0.1088], ["Si", 0.5, 0.6667, 0.1088], ["Si", 0.5, 0.1667, 0.1088], ["Si", 0.6667, 0.5, 0.1088], ["Si", 0.8333, 0.8333, 0.1088], ["Si", 0.6667, 1.0, 0.1088], ["Si", 0.8333, 0.3333, 0.1088], ["Si", 0.0, 0.6667, 0.1088], ["Si", 0.0, 0.1667, 0.1088], ["C", 0.1667, 0.6667, 0.1224], ["C", 0.3333, 0.0, 0.1224], ["C", 0.1667, 0.1667, 0.1224], ["C", 0.3333, 0.5, 0.1224], ["C", 0.5, 0.8333, 0.1224], ["C", 0.5, 0.3333, 0.1224], ["C", 0.6667, 0.6667, 0.1224], ["C", 0.8333, 0.0, 0.1224], ["C", 0.6667, 0.1667, 0.1224], ["C", 0.8333, 0.5, 0.1224], ["C", 0.0, 0.8333, 0.1224], ["C", 0.0, 0.3333, 0.1224], ["Si", 0.1667, 0.6667, 0.1632], ["Si", 0.3333, 0.0, 0.1632], ["Si", 0.1667, 0.1667, 0.1632], ["Si", 0.3333, 0.5, 0.1632], ["Si", 0.5, 0.8333, 0.1632], ["Si", 0.5, 0.3333, 0.1632], ["Si", 0.6667, 0.6667, 0.1632], ["Si", 0.8333, 0.0, 0.1632], ["Si", 0.6667, 0.1667, 0.1632], ["Si", 0.8333, 0.5, 0.1632], ["Si", 0.0, 0.8333, 0.1632], ["Si", 0.0, 0.3333, 0.1632], ["C", 1.0, 0.5, 0.1767], ["C", 0.1667, 0.8333, 0.1767], ["C", 0.0, 0.0, 0.1767], ["C", 0.1667, 0.3333, 0.1767], ["C", 0.3333, 0.6667, 0.1767], ["C", 0.3333, 0.1667, 0.1767], ["C", 0.5, 0.5, 0.1767], ["C", 0.6667, 0.8333, 0.1767], ["C", 0.5, 1.0, 0.1767], ["C", 0.6667, 0.3333, 0.1767], ["C", 0.8333, 0.6667, 0.1767], ["C", 0.8333, 0.1667, 0.1767], ["Si", 1.0, 0.5, 0.2176], ["Si", 0.1667, 0.8333, 0.2176], ["Si", 0.0, 0.0, 0.2176], ["Si", 0.1667, 0.3333, 0.2176], ["Si", 0.3333, 0.6667, 0.2176], ["Si", 0.3333, 0.1667, 0.2176], ["Si", 0.5, 0.5, 0.2176], ["Si", 0.6667, 0.8333, 0.2176], ["Si", 0.5, 1.0, 0.2176], ["Si", 0.6667, 0.3333, 0.2176], ["Si", 0.8333, 0.6667, 0.2176], ["Si", 0.8333, 0.1667, 0.2176], ["C", 0.1667, 0.6667, 0.2312], ["C", 0.3333, 0.0, 0.2312], ["C", 0.1667, 0.1667, 0.2312], ["C", 0.3333, 0.5, 0.2312], ["C", 0.5, 0.8333, 0.2312], ["C", 0.5, 0.3333, 0.2312], ["C", 0.6667, 0.6667, 0.2312], ["C", 0.8333, 0.0, 0.2312], ["C", 0.6667, 0.1667, 0.2312], ["C", 0.8333, 0.5, 0.2312], ["C", 0.0, 0.8333, 0.2312], ["C", 0.0, 0.3333, 0.2312], ["H", 0.1667, 0.6667, 0.2544], ["H", 0.3333, 0.0, 0.2544], ["H", 0.1667, 0.1667, 0.2544], ["H", 0.3333, 0.5, 0.2544], ["H", 0.5, 0.8333, 0.2544], ["H", 0.5, 0.3333, 0.2544], ["H", 0.6667, 0.6667, 0.2544], ["H", 0.8333, 0.0, 0.2544], ["H", 0.6667, 0.1667, 0.2544], ["H", 0.8333, 0.5, 0.2544], ["H", 0.0, 0.8333, 0.2544], ["H", 0.0, 0.3333, 0.2544], ["Si", 0.1991, 0.8431, 0.7614], ["Si", 0.4633, 0.7851, 0.7661], ["Si", 0.0209, 0.156, 0.8906], ["O", 0.2639, 0.1059, 0.9631], ["O", 0.7866, 0.8085, 0.917], ["Si", 0.1778, 0.1712, 0.6378], ["O", 0.2666, 0.241, 0.7907], ["O", 0.6473, 0.1499, 0.9212], ["Si", 0.0871, 0.0885, 0.726], ["O", 0.2624, 0.4147, 0.8306], ["O", 0.7715, 0.1266, 0.7242], ["O", 0.744, 0.6175, 0.7637], ["O", 0.6603, 0.3785, 0.8414], ["O", 0.4866, 0.3411, 0.7602], ["O", 0.028, 0.0286, 0.6269], ["O", 0.0129, 0.53, 0.9641], ["O", 0.5172, 0.0201, 0.6957], ["O", 0.663, 0.8441, 0.6263], ["O", 0.1625, 0.1964, 0.9094], ["O", 0.1681, 0.8307, 0.7264], ["O", 0.3811, 0.2481, 0.8407], ["Si", 0.5486, 0.4525, 0.9349], ["O", 0.9705, 0.0517, 0.7507], ["O", 0.2989, 0.7681, 0.7674], ["O", 0.8226, 0.164, 0.6265], ["O", 0.3565, 0.0086, 0.9194], ["O", 0.3142, 0.1631, 0.625], ["O", 0.4848, 0.762, 0.6715], ["O", 0.2049, 0.9767, 0.8713], ["O", 0.2842, 0.015, 0.7718], ["O", 0.8673, 0.4711, 0.7836], ["Si", 0.6529, 0.8413, 0.661], ["Si", 0.0844, 0.6833, 0.6497], ["O", 0.0107, 0.7308, 0.6752], ["Si", 0.829, 0.1747, 0.6611], ["O", 0.2553, 0.1608, 0.7334], ["Si", 0.1223, 0.8679, 0.6958], ["Si", 0.1452, 0.3161, 0.6834], ["O", 0.0468, 0.277, 0.867], ["Si", 0.3242, 0.5569, 0.9334], ["O", 0.085, 0.2437, 0.7154], ["Si", 0.9127, 0.352, 0.791], ["O", 0.9364, 0.7378, 0.8789], ["O", 0.1794, 0.3153, 0.6249], ["O", 0.7692, 0.1902, 0.7945], ["Al", 0.7607, 0.6736, 0.8914], ["O", 0.8177, 0.6375, 0.8165], ["Al", 0.2661, 0.2554, 0.939], ["O", 0.4941, 0.1229, 0.8692], ["O", 0.8841, 0.1297, 0.9105], ["O", 0.6818, 0.5232, 0.9147], ["Al", 0.5578, 0.5285, 0.7697], ["O", 0.1583, 0.816, 0.6265], ["O", 0.4752, 0.6396, 0.7688], ["Si", 0.8169, 0.2085, 0.9287], ["Al", 0.9308, 0.1893, 0.7428], ["Si", 0.352, 0.9895, 0.8829], ["O", 0.2653, 0.9599, 0.6756], ["Si", 0.3268, 0.6333, 0.662], ["O", 0.754, 0.2644, 0.6723], ["Si", 0.5984, 0.0827, 0.788], ["O", 0.0059, 0.3953, 0.8208], ["O", 0.5494, 0.505, 0.9674], ["O", 0.0011, 0.3378, 0.7646], ["O", 0.538, 0.8621, 0.7353], ["O", 0.3511, 0.6433, 0.9637], ["Si", 0.0397, 0.5088, 0.9305], ["Si", 0.6544, 0.3257, 0.6599], ["Si", 0.1211, 0.4099, 0.8446], ["O", 0.4904, 0.2128, 0.6684], ["O", 0.6613, 0.3152, 0.9646], ["Si", 0.2518, 0.6768, 0.8875], ["O", 0.4779, 0.0038, 0.6341], ["O", 0.1971, 0.2056, 0.6716], ["O", 0.2117, 0.3231, 0.9672], ["O", 0.3758, 0.6672, 0.9066], ["O", 0.541, 0.5247, 0.6287], ["Si", 0.6903, 0.6021, 0.6492], ["O", 0.7545, 0.0064, 0.672], ["O", 0.5237, 0.4817, 0.8104], ["O", 0.6961, 0.4854, 0.6705], ["O", 0.6719, 0.3363, 0.6255], ["O", 0.5536, 0.9125, 0.7909], ["O", 0.1835, 0.8337, 0.9654], ["O", 0.8364, 0.6972, 0.9651], ["O", 0.1813, 0.5611, 0.8621], ["Si", 0.045, 0.9029, 0.8858], ["O", 0.9631, 0.976, 0.9649], ["Si", 0.3356, 0.1887, 0.7644], ["O", 0.9963, 0.2828, 0.6687], ["Si", 0.8716, 0.6255, 0.7836], ["O", 0.0426, 0.9613, 0.7025], ["O", 0.3956, 0.4528, 0.926], ["Si", 0.6702, 0.5343, 0.8337], ["O", 0.0016, 0.5363, 0.6292], ["O", 0.9781, 0.003, 0.8757], ["O", 0.8253, 0.6689, 0.6264], ["O", 0.5153, 0.1298, 0.8118], ["O", 0.0824, 0.9134, 0.9212], ["Si", 0.5172, 0.2187, 0.8402], ["Si", 0.5485, 0.1767, 0.9436], ["O", 0.1218, 0.6544, 0.9106], ["Si", 0.351, 0.3438, 0.8178], ["O", 0.8335, 0.1805, 0.9631], ["Si", 0.5982, 0.0306, 0.7263], ["O", 0.8901, 0.3776, 0.919], ["O", 0.203, 0.6711, 0.6696], ["O", 0.681, 0.8308, 0.9657], ["O", 0.706, 0.7294, 0.6703], ["O", 0.3415, 0.8384, 0.8752], ["O", 0.276, 0.4807, 0.6792], ["O", 0.1528, 0.4489, 0.9287], ["O", 0.5587, 0.1015, 0.7545], ["O", 0.4645, 0.2713, 0.9325], ["Si", 0.4352, 0.041, 0.6679], ["O", 0.6486, 0.6108, 0.8611], ["Si", 0.8207, 0.8304, 0.9503], ["Si", 0.2166, 0.9558, 0.9418], ["O", 0.0389, 0.7535, 0.7769], ["O", 0.3274, 0.6318, 0.627], ["O", 0.4855, 0.0399, 0.9662]]}, "definitions": "The barrier for holes is the channel's valence edge less the insulator's, and that for electrons is the insulator's conduction edge less the channel's. By our own rule, the glass's valence edge passes over one filled level for every 20 anions, which in oxides usually puts it 0.2 to 0.7 eV under the highest, and with nitrogen can put it further. Its conduction edge passes over up to as many empty levels that are spread over fewer than ten atoms.", "run_times": ["r²SCAN and HSE06 on the channel's crystal (8 atoms): 8 s on 16 vCPUs (Intel Xeon).", "melt, quench and vibrations of the glass with PET-MAD, 6 runs (118 atoms): 2,426 to 2,746 s each on 4 vCPUs (AMD EPYC).", "r²SCAN relaxation of the glass in the DFT code, 6 runs (118 atoms): 82 to 181 s each on 16 vCPUs (AMD EPYC, Intel Xeon).", "levels of the glass in the DFT code, once with HSE06 and twice with dielectric-dependent PBE0, 6 runs (118 atoms): 219 to 574 s each on 16 vCPUs (AMD EPYC, Intel Xeon).", "melt and quench of the insulator on the channel with PET-MAD, 10 runs (289 atoms): 1,073 to 1,762 s each on 16 vCPUs (AMD EPYC).", "r²SCAN relaxation of the stack in the DFT code, 10 runs (385 atoms): 147 to 280 s each on 16 vCPUs (AMD EPYC)."]}